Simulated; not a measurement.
{"property": "formation energy and charge levels of a defect in a 2D semiconductor or insulator", "host": "monolayer SnS₂ (1T)", "formula": "SnS2", "defect": "an interstitial of Si inside the layer", "symbol": "Si_i", "series": ["Interstitials in monolayer SnS₂, with what is put in changing", "Monolayers with Si as an interstitial, with the host changing"], "method": "Plane-wave PAW DFT in our DFT code, on a free-standing monolayer that repeats only in its plane, with no symmetry and no vibrations. r²SCAN+rVV10 made 95 rough relaxations in a cell of 36 sites at one k-point, from different sites, remade bonds, random moves and net spins, and from the lowest neutral shapes among 120 relaxations in a learned potential. The search had no starts from the learned potential PET-MAD. In 3,051 other cases its starts gave a neutral form over 0.1 eV (4% of a typical gap) below the other first starts' in 1.0%, and such a form of another defect in 2.4%. That test covered only neutral states. r²SCAN+rVV10 relaxed the lowest few at each charge in the main cell of 108 sites at Γ, and HSE06, which has no dispersion here, relaxed the lowest few of those, and each charge's shape at the next. r²SCAN+rVV10 also tried HSE06's lowest. rev-vdW-DF2 relaxed only r²SCAN+rVV10's lowest, or failing that HSE06's. Each of these three functionals has its own lattice, which is held. Forces were brought under 0.025 eV/Å. The charges from −2 to +2 were tried. The screened hybrid is a single point on HSE06's structure. It is r²SCAN with a share of exact exchange that follows the sheet's calculated screening, from 13% at short range to 100% at long range. Spin–orbit coupling is only in the values that name it, which are single points with any moment along the normal. Each listed charge's lowest state in the main cell was tested by our DFT code's search for lower electronic states. A charged cell is corrected to a lone defect by our own form of the dielectric-slab correction (after Komsa and others, Phys. Rev. X 4, 031044), with r²SCAN+rVV10's static polarisabilities and the far atoms' potentials.", "lab_check_and_known_error": "This kind missed its lab check for levels, sites and ionisation energies, and passed it for the type of doping. The levels were measured by tunnelling in Mo and W dichalcogenides on substrates, while these sheets are free, and are themselves uncertain by 0.1 to 0.35 eV. With spin–orbit shifts added, HSE06's one-electron levels missed 21 measured depths by 0.30 eV on average (14% of the gap, against a mark of 10%), mostly by being shallower, and ordered 87% of clearly different pairs rightly. Its charge transition levels missed 12 by 0.29 eV (15%), the screened hybrid's by 0.27 (14%), and both ordered only 55% rightly. HSE06 had the measured type of doping in 24 of 26 cases, and the site, shape or spin in 10 of 14, some of them measured on thicker crystals, and two hosts' ionisation energies missed by 3% on average. Before doubtful measurements were set aside those were 25 of 29, 10 of 15 and, for three hosts, 6%. No formation energy was checked against a measurement. In r²SCAN+rVV10, and mostly in Mo and W dichalcogenides, a cell about twice as large moved formation energies and levels by 0.02 eV on average (under 1% of the mean energy or gap), though a shallow carrier's can move by 0.2. In that functional VASP repeated 49 formation energies to 0.02 eV on average (0.7% of their mean size), and 99 levels to under 0.01 eV (0.3% of the gap). In 59 cases from across this kind, a search with three times the starts found an HSE06 state that was over 0.1 eV lower (4% of a typical gap) at 10 of 195 charges, by up to 0.85 eV, though at none in a Mo or W dichalcogenide.", "definitions": "A defect counts as named while its guests stay near their sites and no other atom leaves its own by most of a bond. Other defects of the same atoms, such as swaps, weren't searched in full. Charge transition levels are thermodynamic, between the lowest shapes and spins found at each charge, and include the weakly screened energy of charging a sheet in vacuum. Of the band gaps, only the screened hybrid's and G₀W₀'s have that energy too, so a level just beyond another method's edge (a negative depth) can be inside a free sheet's gap. The screened hybrid's depths can be a few tenths of an eV too large, as its gap is mostly wider than G₀W₀'s and lacks spin–orbit coupling. A substrate or a dielectric would narrow the gap, and make donors and acceptors shallower. A carrier spreads over the cell if its mean weight on the outer half of the atoms is over 60% of that on all. A charge that is only such a carrier isn't counted, and a method that doesn't hold a charge has no value for its levels. A defect that is positive at mid-gap acts as a donor, and one that is negative as an acceptor, while a neutral one may still be a deep trap. There two charges are given where a level lies within 0.1 eV, and a neutral defect's spread carrier counts as given up. The screening length is 2π times the in-plane polarisability. One-electron levels are Kohn–Sham eigenvalues above that method's valence band, aligned by the far atoms with no charge correction. They're among the ten bands on either side of the last filled one, less those that spread over the cell. Without spin or spin–orbit coupling each holds two electrons. HSE06's solid reservoirs have r²SCAN+rVV10's cells, which are scaled to its own minimum unless they hold layers, chains or molecules. In a limit that is rich in one of the host's elements, the monolayer sets the other's, and no further compound is considered. A method in which the monolayer is unstable against its elements has no such limits. Heights count from the bent sheet, and nearest atoms are in Å from the defect's middle, with z along the normal. Moments are Hirshfeld's. A small v is a vacancy.", "notes": ["In HSE06 the level to the charge -1 lies well inside the conduction band, and isn't listed.", "In HSE06 the charge +1 is stable over less than 0.15 eV, which is within the method's error."], "host_values": {"lattice_constants_Å": {"HSE06": [3.66], "r²SCAN+rVV10": [3.655], "rev-vdW-DF2": [3.683]}, "bonds_in_HSE06_Å": {"Sn–S": [2.56]}, "band_gap_eV": {"HSE06": 2.52, "screened hybrid": 3.58, "r²SCAN+rVV10": 1.95, "rev-vdW-DF2": 1.48, "r²SCAN+rVV10 with spin–orbit coupling": 1.96, "G₀W₀ from r²SCAN, on HSE06's structure": 3.38}, "valence_band_from_the_vacuum_eV": {"HSE06": -7.44, "screened hybrid": -8.03, "r²SCAN+rVV10": -7.11, "rev-vdW-DF2": -6.95, "r²SCAN+rVV10 with spin–orbit coupling": -7.11}, "static_screening_length_in_r²SCAN+rVV10_Å": 46.2, "carriers_trapped_by_the_perfect_sheet": {"about": "In the same cells and methods, the sheet with no defect was searched for a pair of holes or of electrons that traps itself, from joined atoms and broken bonds, and in HSE06 for a single carrier, from a few distortions. A positive depth means that they are lower trapped than in the band, and a negative one that the state is metastable. No barrier to trapping was calculated, and none of this was checked against a measurement.", "states": [{"carriers": "two holes", "structure_in_HSE06": "Of the host's atoms, these have drawn together: S–S from 3.66 to 2.11 Å. Of the host's atoms, these have drawn apart: S–Sn from 2.56 to 3.73 Å and S–Sn from 2.56 to 3.74 Å. The sheet bends by 0.2 Å across the cell.", "transition": "(+2/0)", "above_the_valence_band_eV": {"HSE06": 0.08, "screened hybrid": 0.51, "r²SCAN+rVV10": -0.37}}]}, "formation_energy_eV_per_formula_unit": {"HSE06": -1.36, "r²SCAN+rVV10": -1.38, "rev-vdW-DF2": -1.11}}, "formation_energy_when_neutral_eV": {"from diamond-structure Si": {"HSE06": 0.48, "r²SCAN+rVV10": 0.62, "rev-vdW-DF2": 0.13}}, "energy_released_as_the_free_neutral_atom_joins_the_sheet_eV": {"HSE06": 4.1, "r²SCAN+rVV10": 4.19, "rev-vdW-DF2": 4.5}, "charge_with_the_Fermi_level_at_mid_gap": {"HSE06": "+1 or 0", "screened hybrid": "+1 or 0", "r²SCAN+rVV10": "+1 or 0", "rev-vdW-DF2": "0"}, "charges_stable_within_the_gap": {"HSE06": [2, 1, 0], "screened hybrid": [2, 1, 0]}, "charge_transition_levels": [{"transition": "(+2/+1)", "from_the_vacuum_eV": {"HSE06": -6.29, "screened hybrid": -6.4, "r²SCAN+rVV10": -6.37, "rev-vdW-DF2": -6.48, "r²SCAN+rVV10 with spin–orbit coupling": -6.36}, "above_the_valence_band_eV": {"HSE06": 1.15, "screened hybrid": 1.63, "r²SCAN+rVV10": 0.75, "rev-vdW-DF2": 0.46, "r²SCAN+rVV10 with spin–orbit coupling": 0.75}, "below_the_conduction_band_eV": {"HSE06": 1.37, "screened hybrid": 1.96, "r²SCAN+rVV10": 1.21, "rev-vdW-DF2": 1.02, "r²SCAN+rVV10 with spin–orbit coupling": 1.21}}, {"transition": "(+1/0)", "from_the_vacuum_eV": {"HSE06": -6.25, "screened hybrid": -6.25, "r²SCAN+rVV10": -6.19, "rev-vdW-DF2": -6.42, "r²SCAN+rVV10 with spin–orbit coupling": -6.18}, "above_the_valence_band_eV": {"HSE06": 1.19, "screened hybrid": 1.78, "r²SCAN+rVV10": 0.92, "rev-vdW-DF2": 0.53, "r²SCAN+rVV10 with spin–orbit coupling": 0.93}, "below_the_conduction_band_eV": {"HSE06": 1.33, "screened hybrid": 1.8, "r²SCAN+rVV10": 1.03, "rev-vdW-DF2": 0.95, "r²SCAN+rVV10 with spin–orbit coupling": 1.03}}, {"transition": "(0/-2)", "from_the_vacuum_eV": {"HSE06": -4.26, "screened hybrid": -4.26, "r²SCAN+rVV10": -4.36, "r²SCAN+rVV10 with spin–orbit coupling": -4.36}, "above_the_valence_band_eV": {"HSE06": 3.18, "screened hybrid": 3.76, "r²SCAN+rVV10": 2.75, "r²SCAN+rVV10 with spin–orbit coupling": 2.75}, "below_the_conduction_band_eV": {"HSE06": -0.66, "screened hybrid": -0.18, "r²SCAN+rVV10": -0.8, "r²SCAN+rVV10 with spin–orbit coupling": -0.8}}], "agreement_of_the_methods": "HSE06, r²SCAN+rVV10 and rev-vdW-DF2 agree on the sign of the formation energy from the elements, and span 0.49 eV, or 79% of the largest. HSE06, screened hybrid, r²SCAN+rVV10 and rev-vdW-DF2 agree on its charge at mid-gap, though a level lies close to there. From the vacuum, the 4 functionals' (+2/+1) levels span 0.19 eV, or 8% of HSE06's gap. From the vacuum, the 4 functionals' (+1/0) levels span 0.23 eV, or 9% of HSE06's gap. From the vacuum, the 3 functionals' (0/-2) levels span 0.10 eV, or 4% of HSE06's gap.", "states": [{"charge": 2, "method": "HSE06", "net_spin_μB": 0, "structure": "One Sn lies 1.32 Å along the normal from a site of Sn, with 3 S at 2.42 Å and 1 Si at 2.46 Å. From it, that site's other neighbours are 3 S at 3.61 Å. One Si lies 1.14 Å along the normal from a site of Sn, with 3 S at 2.14 Å and 1 Sn at 2.46 Å.", "Bader_charges_e": ["Sn +1.25", "Si +1.97"], "one_electron_levels_in_the_gap_eV": {"HSE06": ["0.12: filled, 69% on S, 17% on Sn, 13% on Si", "2.34: empty, 64% on S, 35% on Sn"], "r²SCAN+rVV10 with spin–orbit coupling": ["0.06 (×2): filled", "1.76 (×4): empty"]}, "charge_correction_eV": 2.46, "nearest_atoms": ["Sn 0.00 0.00 -1.42", "Si 0.00 0.00 1.05", "S 0.00 2.09 1.53", "S 1.81 -1.04 1.53", "S -1.81 -1.04 1.53", "S 0.00 -2.38 -1.83", "S -2.06 1.19 -1.83", "S 2.06 1.19 -1.83", "Sn -1.88 3.21 -0.10", "Sn 1.84 -3.23 -0.10", "Sn 3.72 0.02 -0.10", "Sn 1.88 3.21 -0.10", "Sn -1.84 -3.23 -0.10", "Sn -3.72 0.02 -0.10"]}, {"charge": 1, "method": "HSE06", "net_spin_μB": 1, "structure": "One Sn lies 1.83 Å along the normal from a site of Sn, with 1 Si at 2.55 Å and 3 S at 2.57 Å. From it, that site's other neighbours are 3 S at 3.87 Å. One Si lies 0.73 Å along the normal from a site of Sn, with 3 S at 2.16 Å and 1 Sn at 2.55 Å. The sheet bends by 0.2 Å across the cell.", "largest_moments_μB": ["Sn 0.41", "S 0.14", "S 0.14", "S 0.14"], "Bader_charges_e": ["Sn +1.07", "Si +1.79"], "one_electron_levels_in_the_gap_eV": {"HSE06": ["0.26: up, filled, 64% on S, 18% on Si, 18% on Sn", "1.12: up, filled, 60% on S, 40% on Sn", "0.40: down, filled, 64% on S, 19% on Si, 17% on Sn", "2.31: down, empty, 55% on S, 43% on Sn"], "r²SCAN+rVV10 with spin–orbit coupling": ["0.21: filled", "0.33: filled", "1.01: filled", "1.80: empty"]}, "charge_correction_eV": 0.64, "nearest_atoms": ["Sn 0.00 0.00 -2.05", "Si 0.00 0.00 0.50", "S 0.00 2.02 1.26", "S 1.75 -1.01 1.26", "S -1.75 -1.01 1.25", "S -2.22 1.29 -1.92", "S 2.22 1.28 -1.91", "S 0.00 -2.57 -1.92", "Sn -3.71 0.03 -0.23", "Sn -1.88 3.20 -0.23", "Sn 3.71 0.03 -0.22", "Sn 1.88 3.20 -0.23", "Sn -1.83 -3.23 -0.24", "Sn 1.83 -3.23 -0.23"], "next_states_found": [{"higher_by_eV": {"HSE06": 0.19}, "net_spin_μB": 1, "structure": "One Sn lies 1.32 Å along the normal from a site of Sn, with 3 S at 2.41 Å and 1 Si at 2.46 Å. From it, that site's other neighbours are 3 S at 3.59 and 3.62 (×2) Å. One Si lies 1.14 Å along the normal from a site of Sn, with 3 S at 2.13 Å and 1 Sn at 2.46 Å."}]}, {"charge": 0, "method": "HSE06", "net_spin_μB": 0, "structure": "One Sn lies 2.30 Å along the normal from a site of Sn, with 1 Si at 2.68 Å and 3 S at 2.73 Å. From it, that site's other neighbours are 3 S at 4.16 Å. One Si lies 0.38 Å along the normal from a site of Sn, with 3 S at 2.20 Å and 1 Sn at 2.68 Å. The sheet bends by 0.3 Å across the cell.", "Bader_charges_e": ["Sn +0.94", "Si +1.62"], "one_electron_levels_in_the_gap_eV": {"HSE06": ["0.61: filled, 47% on S, 33% on Sn, 20% on Si", "0.87: filled, 74% on S, 22% on Sn"], "r²SCAN+rVV10 with spin–orbit coupling": ["0.54 (×2): filled", "0.85 (×2): filled"]}, "nearest_atoms": ["Sn 0.00 0.00 -2.61", "Si 0.00 0.00 0.07", "S 0.00 1.96 1.06", "S -1.70 -0.98 1.06", "S 1.70 -0.98 1.06", "S 2.30 1.33 -1.96", "S 0.00 -2.66 -1.96", "S -2.30 1.33 -1.97", "Sn -3.69 0.04 -0.32", "Sn -1.88 3.17 -0.31", "Sn -1.81 -3.22 -0.32", "Sn 1.88 3.17 -0.31", "Sn 1.81 -3.22 -0.32", "Sn 3.69 0.04 -0.31"], "next_states_found": [{"higher_by_eV": {"HSE06": 0.67}, "net_spin_μB": 0, "structure": "One Sn lies 1.29 Å along the normal and 0.10 Å sideways from a site of Sn, with 3 S at 2.37 and 2.45 (×2) Å and 1 Si at 2.48 Å. From it, that site's other neighbours are 3 S at 3.53, 3.63 and 3.78 Å. One Si lies 1.19 Å along the normal and 0.07 Å sideways from a site of Sn, with 3 S at 2.09 and 2.16 (×2) Å and 1 Sn at 2.48 Å. Of the host's atoms, these have drawn apart: S–Sn from 2.56 to 3.13 Å and S–Sn from 2.56 to 3.14 Å. The sheet bends by 0.2 Å across the cell."}]}, {"charge": -2, "method": "HSE06", "net_spin_μB": 0, "structure": "One Sn lies 1.27 Å along the normal and 0.09 Å sideways from a site of Sn, with 3 S at 2.38 (×2) and 2.48 Å and 1 Si at 2.50 Å. From it, that site's other neighbours are 3 S at 3.54, 3.68 and 3.84 Å. One Si lies 1.22 Å along the normal and 0.10 Å sideways from a site of Sn, with 3 S at 2.10 (×2) and 2.19 Å and 1 Sn at 2.50 Å. Of the host's atoms, these have drawn apart: S–Sn from 2.56 to 3.08 Å, S–Sn from 2.56 to 3.11 Å (×2) and S–Sn from 2.56 to 3.12 Å.", "Bader_charges_e": ["Sn +1.22", "Si +2.01"], "one_electron_levels_in_the_gap_eV": {"HSE06": ["0.20: filled, 93% on S, 7% on Sn", "0.37: filled, 71% on S, 17% on Sn, 12% on Si", "1.52: filled, 67% on S, 33% on Sn", "1.61: filled, 68% on S, 31% on Sn"], "r²SCAN+rVV10 with spin–orbit coupling": ["0.09 (×2): filled", "0.25 (×2): filled", "1.56 (×2): filled", "1.67 (×2): filled"]}, "charge_correction_eV": 2.33, "nearest_atoms": ["Sn -0.08 0.00 -1.37", "Si 0.09 -0.02 1.13", "S -1.48 -1.25 1.80", "S 2.00 -0.64 1.79", "S -0.04 2.14 1.45", "S -0.39 -2.24 -2.11", "S -1.78 1.51 -2.11", "S 2.06 1.19 -1.74", "Sn 1.76 -3.11 -0.08", "Sn -3.61 0.01 -0.08", "Sn 1.85 3.20 -0.09", "Sn -1.88 3.21 -0.20", "Sn 3.70 0.03 -0.03", "Sn -1.84 -3.20 -0.12"]}], "lowest_neutral_shapes_of_the_search": [{"method": "r²SCAN+rVV10, roughly, in the small cell", "above_the_lowest_eV": 0.0, "net_spin_μB": 0, "structure": "One Sn lies 1.28 Å along the normal and 0.10 Å sideways from a site of Sn, with 3 S at 2.38 and 2.46 (×2) Å and 1 Si at 2.49 Å. From it, that site's other neighbours are 3 S at 3.53, 3.65 and 3.81 Å. One Si lies 1.21 Å along the normal and 0.08 Å sideways from a site of Sn, with 3 S at 2.10 and 2.16 (×2) Å and 1 Sn at 2.49 Å. Of the host's atoms, these have drawn apart: S–Sn from 2.57 to 3.10 Å and S–Sn from 2.57 to 3.11 Å."}, {"method": "r²SCAN+rVV10, roughly, in the small cell", "above_the_lowest_eV": 0.25, "net_spin_μB": 2, "structure": "One Sn lies 1.29 Å along the normal from a site of Sn, with 3 S at 2.39, 2.41 and 2.44 Å and 1 Si at 2.49 Å. From it, that site's other neighbours are 3 S at 3.62 (×2) and 3.69 Å. One Si lies 1.20 Å along the normal from a site of Sn, with 3 S at 2.10, 2.13 and 2.16 Å and 1 Sn at 2.49 Å."}, {"method": "r²SCAN+rVV10, roughly, in the small cell", "above_the_lowest_eV": 1.21, "net_spin_μB": 0, "structure": "One Sn lies 0.87 Å along the normal and 0.81 Å sideways from a site of Sn, with 3 S at 2.34, 2.42 and 2.53 Å, 1 Si at 2.44 Å and 1 Sn at 3.20 Å. From it, that site's other neighbours are 3 S at 3.20, 3.73 and 3.90 Å. One Si lies 0.55 Å along the normal and 1.13 Å sideways from a site of Sn, with 3 S at 2.07, 2.12 and 2.18 Å and 1 Sn at 2.44 Å. Of the host's atoms, these have drawn apart: S–Sn from 2.57 to 3.11 Å and S–Sn from 2.57 to 3.14 Å. The sheet bends by 0.2 Å across the cell."}, {"method": "r²SCAN+rVV10, roughly, in the small cell", "above_the_lowest_eV": 1.53, "net_spin_μB": 0, "structure": "One Si lies 0.90 Å from the sheet's middle plane, in a hollow, with 4 S at 2.17 (×2), 2.25 and 2.39 Å and 3 Sn at 2.48 and 2.92 (×2) Å. Of the host's atoms, these have drawn apart: S–Sn from 2.57 to 3.36 Å and S–Sn from 2.57 to 3.37 Å."}], "run_times": ["r²SCAN+rVV10 single point in our DFT code (36 atoms): 12 s on 4 vCPUs (AMD EPYC).", "r²SCAN+rVV10 rough relaxations of the search, up to eight in turn, in our DFT code, 17 runs (37 atoms): 45 to 909 s each on 4 vCPUs (AMD EPYC 9755).", "relaxations with a learned potential, and not DFT (37 atoms): 7 s on one shared H100.", "r²SCAN+rVV10 single point in our DFT code, 6 runs (108 to 109 atoms): 27 to 113 s each on 16 vCPUs (AMD EPYC, AMD EPYC 9755, Intel Xeon 6975P-C).", "r²SCAN+rVV10 relaxation in our DFT code, 16 runs (109 atoms): 129 to 391 s each on 16 vCPUs (AMD EPYC 9755, Intel Xeon 6975P-C).", "HSE06 single point in our DFT code (108 atoms): 14 s on one H100.", "HSE06 relaxation in our DFT code, 15 runs (109 atoms): 11 to 46 s each on one H100.", "r²SCAN+rVV10 search for a lower electronic state in our DFT code, 6 runs (109 atoms): 176 to 289 s each on 16 vCPUs (AMD EPYC 9755, Intel Xeon 6975P-C, Intel Xeon Platinum 8488C).", "HSE06 search for a lower electronic state in our DFT code, 6 runs (109 atoms): 27 to 39 s each on one H100.", "screened hybrid single point in our DFT code (108 atoms): 26 s on one H200.", "screened hybrid single point with a search for a lower electronic state in our DFT code, 5 runs (109 atoms): 34 to 77 s each on one H100.", "rev-vdW-DF2 single point in our DFT code (108 atoms): 23 s on 16 vCPUs (AMD EPYC).", "rev-vdW-DF2 relaxation with a search for a lower electronic state in our DFT code, 5 runs (109 atoms): 93 to 320 s each on 16 vCPUs (AMD EPYC 9755).", "r²SCAN+rVV10 spin–orbit single point in our DFT code (108 atoms): 13 s on one H200.", "r²SCAN+rVV10 spin–orbit single point with a search for a lower electronic state in our DFT code, 4 runs (109 atoms): 13 to 35 s each on one H100."]}